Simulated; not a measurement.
{"formula": "Sr2RuO4", "space_group": "I4/mmm", "property": "relaxed structure and ground state", "method": {"name": "MS2", "program": "VASP 6.6.1", "in_general": "The crystal is relaxed with density functional theory in VASP, a plane-wave PAW code, using MS2, a meta-GGA functional, with spin. DFT starts from a learned potential's guess (PET-MAD or PET-OMat) where that lies near the starting structure, and from the starting structure too where the guess goes far. A few collinear magnetic orders are tried wherever a moment survives, and the relaxation keeps the starting symmetry unless such an order lowers it. All this is at 0 K, for perfectly ordered crystals, without zero-point energy, spin–orbit coupling, a Hubbard U or long-range dispersion forces. VASP gives the energies, forces and stresses, and our own optimiser moves the atoms and the cell, with the stress corrected for the finite cutoff. In our tests, runs on one structure settled in states up to 0.17 eV per atom apart, and volumes were up to 8% too small.", "caveats": ["The ground state's runs didn't search the filling of the open d or f shell, so a state of lower energy, perhaps with a gap, may have been missed.", "In our tests on magnetic metals, MS2's runs in VASP on one structure settled in states up to 0.17 eV per atom apart."]}, "values": {"volume_Å3_per_atom": 13.69, "density_g_per_cm3": 5.9, "formation_energy_eV_per_atom": -2.204, "band_gap_eV": 0.0, "magnetic_order": "ferromagnetic", "net_spin_moment_μB_per_formula_unit": 2.0, "largest_atomic_spin_moment_μB": 1.06}, "structure": {"cell": {"a": 3.891, "c": 12.663}, "sites": [["Sr", "4e", 0, 0, 0.3544], ["Ru", "2a", 0, 0, 0], ["O", "4c", 0, 0.5, 0], ["O", "4e", 0, 0, 0.1617]], "relaxed_in": "MS2", "starting_structure": "a measured one from the Crystallography Open Database", "before_relaxation": {"space_group": "I4/mmm", "cell": {"a": 3.871, "c": 12.702}, "sites": [["Sr", "4e", 0, 0, 0.3538], ["Ru", "2a", 0, 0, 0], ["O", "4c", 0, 0.5, 0], ["O", "4e", 0, 0, 0.163]]}}, "measured": ["Measured at an unlisted temperature: a = 3.871 Å and c = 12.702 Å (Miwa et al., Journal of the European Ceramic Society, 2007; COD 1542588). The relaxed volume is 0.7% larger. In the measured cell, the relaxed fractional coordinates put every atom within 0.02 Å of its measured place."], "notes_on_the_results": {"notes": ["Relaxed Sr₂RuO₄: space group I4/mmm, 7 atoms in the primitive cell, 13.69 Å³ per atom, 5.90 g/cm³", "Neighbours: Sr has 9 O (1 at 2.44, 4 at 2.68 and 4 at 2.76 Å). Ru has 6 O (4 at 1.95 and 2 at 2.05 Å) [RuO₆ octahedron]. O1 has 2 Ru at 1.95 Å (180° apart) and 4 Sr at 2.68 Å. O2 has 1 Ru at 2.05 Å and 5 Sr (1 at 2.44 and 4 at 2.76 Å). The shortest Sr–Ru distance is 3.31 Å, Sr–Sr 3.69 Å and Ru–Ru 3.89 Å.", "Formation energy: −2.204 eV per atom, from fcc Sr (space group Fm-3m), hcp Ru (space group P6_3/mmc) and O₂ molecules.", "Magnetism: undecided, since the lowest states are too close to rank with confidence. One has opposed spins and no net moment, and the results here are for another, which is ferromagnetic, with a net moment of 2.00 μB per formula unit (μ₀M = 0.243 T). The pairs that O bridges at over 140° are Ru–O–Ru at 3.89 Å (180°). The moments within atomic spheres, whose radii are about 0.4 of each atom's shortest bond and so grow with it, are Ru 1.06, O1 0.20, O2 0.05 μB.", "No state is clearly lower than this one, of those found from six collinear starts. On the structure relaxed from parallel spins, rougher runs with fewer k-points give the states these energies in meV per Ru, by the share of Ru–Ru pairs that are opposed: parallel, 0; none at 3.89 Å and all at 6.92 Å, +0.7; 1/4 at 3.89 Å and 1/4 at 6.92 Å, +2.3; half at 3.89 Å and half at 6.92 Å, +22; all at 3.89 Å and half at 6.92 Å (0.6 μB on Ru), +93. With each relaxed and with the full k-points, the best other state lies 1.1 meV per Ru lower. That is within these runs' error, and here parallel spins are shown. The list leaves out the state without moments, which lies at +132.", "The Ru ions lie on a symmetry axis with their d level partly filled, and no run started from a Jahn–Teller distortion that alternates from ion to ion. So MS2 could have missed a gap that needs such a distortion, or an order of the orbitals or charges.", "Band gap (MS2): none, so it is a metal. Its electrons could fill whole bands, but these overlap the next by at least 1.63 eV. The density of states at the Fermi level, averaged over about 0.1 eV, is 0.26 per eV per atom. Its spin polarisation is 97%, in favour of the minority spin. It is a half-metal: the majority spin has a gap of 0.76 eV, with the Fermi level 0.10 eV above the gap's lower edge."]}, "run_times": {"this_calculation": ["VASP, MS2 single point, 11 runs: from 40 s (7 atoms, 147 k-points, light settings) to 9.2 min (14 atoms, 64 k-points, spin-polarised, light settings) on 4 vCPUs, summing to 40 min.", "VASP, MS2 single point, 3 runs (spin-polarised): from 9.5 min (14 atoms, 288 k-points) to 30 min (28 atoms, 144 k-points) on 16 vCPUs, summing to 64 min.", "The learned potential PET-OMat, finite-difference Hessian to precondition DFT's relaxation, 7 runs: from 7 s (7 atoms) to 16 s (28 atoms) on 4 vCPUs (AMD EPYC), summing to 79 s.", "VASP, MS2 relaxation, 4 runs (spin-polarised): from 2.4 min (7 atoms, 576 k-points, 3 steps) to 19 min (14 atoms, 120 k-points, 5 steps) on 16 vCPUs (AMD EPYC), summing to 30 min.", "VASP, MS2 relaxation, 3 runs (spin-polarised, 4 steps): from 22 min (14 atoms, 288 k-points) to 52 min (28 atoms, 144 k-points) on 32 vCPUs (AMD EPYC), summing to 1.7 h.", "VASP, MS2 single point with band energies (7 atoms, 576 k-points, bands at 159 k-points, spin-polarised): 6.0 min on 16 vCPUs (AMD EPYC).", "Together these used 85 vCPU-hours."]}}